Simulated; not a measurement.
{"formula": "LaSF", "space_group": "P4/nmm", "property": "surface energy and band edges", "of": {"face": "(1 0 0)", "termination": "half a plane of LaSF, with LaSF at 2.03 Å beneath it as cut"}, "method": {"name": "r²SCAN on a slab, with HSE06 for the band edges that are marked so", "program": "dft", "known_error": "In our tests on ten faces, ionisation energies were on average 0.4 eV off in HSE06 and 0.8 in r²SCAN, and up to 1.1 and 1.7 too low (MgO), and seven faces' affinities 0.3 and 0.4 eV off on average, and up to 0.9 and 1.2; the surface energy is untested."}, "notes": ["The cut leaves half of one plane on each side, and a face that ends in a whole plane can have very different values.", "The cut breaks 14.1 La–S (2.98 Å) and 7.1 La–F (2.58 Å) bonds per nm², for the two new faces together.", "The slab is bare and stoichiometric. A learned potential (PET-OMat) chose its cut and starting positions, from which r²SCAN relaxed it, with its middle held. A reconstruction may have been missed.", "The remaining notes are on the crystal's structure and ground state.", "The gap in r²SCAN is typically 20 to 30% too narrow, by our tests."], "caution": "Some of these results are doubtful; see the notes after them.", "structure": {"origin_choice": 2, "cell": {"a": 4.055, "c": 6.972}, "sites": [["La", "2c", 0.25, 0.25, 0.2299], ["S", "2c", 0.25, 0.25, 0.6517], ["F", "2a", 0.75, 0.25, 0]], "relaxed_in": "r²SCAN", "starting_structure": "a measured one from the Crystallography Open Database", "slab": {"atoms": 72, "thickness_A": 24.3, "surface_cell": {"a": 4.05, "b": 13.94, "gamma": 90.0}}}, "values": {"surface_energy_J_per_m2": 0.94, "ionisation_energy_eV": 5.66, "electron_affinity_eV": 3.79, "ionisation_energy_hse06_eV": 6.07, "electron_affinity_hse06_eV": 3.66, "gap_at_face_eV": 1.87, "tensile_surface_stress_averaged_over_directions_N_per_m": 0.9, "outer_atoms_move_out_from_slab_middle_A": {"F": 1.1, "La": 0.04, "S": -0.09}}, "ground_state": {"method": "r²SCAN", "program": "dft", "energy_above_hull_meV_per_atom": 0, "magnetic_order": "none"}, "notes_on_the_results": {"notes": ["Relaxing moves F atoms by up to 1.6 Å, so the values are of a face that has rearranged, and may no longer end as it was cut.", "Another cut of this face gives 0.86 J/m².", "The remaining notes are on the crystal's structure and ground state.", "Learned potentials relaxed some other structures of this formula and put them higher, and DFT didn't calculate them, so one may still be lower."]}, "run_times": {"this_property": ["The learned potential PET-OMat, first guess at the structure, which DFT may not use (6 atoms): 8 s on 4 vCPUs (AMD EPYC).", "The learned potential PET-OMat, screening and relaxations of candidate slabs, 3 runs (at most 128 atoms): from 26 s (1 face) to 2.1 min (12 faces) on 16 vCPUs, summing to 3.2 min.", "r²SCAN relaxation in a fixed cell, 2 runs (16 k-points, cell with vacuum): 13 s (18 atoms, 2 steps) and 16 s (12 atoms, 4 steps) on 4 vCPUs (AMD EPYC).", "r²SCAN relaxation in a fixed cell, 6 runs (cell with vacuum): from 12 s (24 atoms, 12 k-points, 4 steps) to 3.3 min (72 atoms, 8 k-points, 6 steps) on 16 vCPUs, summing to 5.3 min.", "r²SCAN single point, 11 runs: from 5 s (6 atoms, 90 k-points) to 37 s (48 atoms, 3 k-points, cell with vacuum) on 4 vCPUs (AMD EPYC), summing to 2.9 min.", "r²SCAN single point, 5 runs (cell with vacuum): from 13 s (36 atoms, 15 k-points) to 80 s (72 atoms, 10 k-points) on 16 vCPUs (AMD EPYC), summing to 2.5 min.", "r²SCAN single point with band energies, 4 runs (cell with vacuum): from 11 s (18 atoms, 25 k-points, bands at 23 k-points) to 2.5 min (72 atoms, 10 k-points, bands at 21 k-points) on 16 vCPUs (AMD EPYC), summing to 3.9 min.", "r²SCAN single point with band energies, 2 runs (6 atoms, bands at 1 k-point): 5 s (75 k-points) and 7 s (72 k-points) on 4 vCPUs (AMD EPYC).", "HSE06 single point (6 atoms, 72 k-points): 10 s on 16 vCPUs (AMD EPYC).", "HSE06 single point, 4 runs (cell with vacuum): from 49 s (12 atoms, 9 k-points) to 16 min (48 atoms, 3 k-points) on 16 vCPUs (AMD EPYC), summing to 32 min.", "Together these used 13 vCPU-hours.", "These runs were for 4 cuts of its faces together."]}}